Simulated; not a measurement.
{"material": "amorphous Ti₄₇Zn₃₄Nb₁₉ oxide", "family": "optical oxide films and glasses", "design": {"base": "Ti", "second": "Zn", "second_percent": 34, "third": "Nb", "third_percent": 19, "fourth": null, "fourth_percent": 0}, "nominal_atomic_percent": {"Nb": 6.9, "O": 63.7, "Ti": 17.06, "Zn": 12.34}, "method": "One cell of this glass, which learned potentials quenched from the melt and DFT then relaxed. One cell's values scatter about the glass's. Springs kept the hot anions from pairing. So fast a quench leaves more disorder than a real glass has, and the composition may really crystallise or unmix. VASP then calculated the cells in r²SCAN+rVV10 at one k-point, without spin. A learned potential proposes how the ions follow a strain or a field, and directions in which it slides are pinned. That can leave one cell's modulus a fifth too high. The moduli are Voigt's averages, an upper bound. Neighbours are counted within 1.32 times the cation's usual distance to its three nearest anions, and their means are over the cations. The mean bond length averages each kind of bond's median. The formation energy is from the elements' crystals and molecules, with no correction. The electrons' responses are plain r²SCAN's. The spectrum is of independent electrons on a finer mesh, with the empty bands raised by HSE06's shift. Tauc's line is fitted where α is 30,000 to 200,000 per cm, and no gap is given where it ends well below the cells' lowest transitions. The index is at 633 nm, from ε∞ in a finite field, with that spectrum's dispersion.", "check_against_measurements": {"summary": "Against measurements on dense films and bulk glasses of oxides and oxynitrides, this method's mean error, and its root-mean-square error in a change, were: density 1% low and 5% (45 cases); Young's modulus 18% low and 21% (29 cases); index 1% high and 3% (34 cases); dielectric constant κ 3% low and 37% (76 cases); Tauc gap 13% low and 23% (31 cases, and 1 with no value). Over amorphous materials of all sorts, they were 1% high and 2% for 50 bond lengths, and 1% high and 13% for 53 coordination numbers. No formation energy or thermal conductivity was compared.", "properties": {"density": {"bar": "met", "least_change_taken_as_resolved": "12%"}, "Young's modulus": {"bar": "missed, with an error in a change of 21% (23% among films), against a bar of 11% and 64% for predicting no change", "least_change_taken_as_resolved": "26%"}, "refractive index": {"bar": "missed, with an error in a change of 4.1% among films, against a bar of 3.5% and 19% for predicting no change", "least_change_taken_as_resolved": "7%"}, "dielectric constant κ": {"bar": "missed, with an error in a change of 37% (45% among films), against a bar of 15% and 90% for predicting no change", "least_change_taken_as_resolved": "57%"}, "Tauc gap": {"bar": "missed, with an error in a change of 23%, against a bar of 9% and 39% for predicting no change", "least_change_taken_as_resolved": "26%"}, "mean bond length": {"bar": "missed, with an error in a change of 2.7% among films, against a bar of 2% and 22% for predicting no change", "least_change_taken_as_resolved": "4%"}, "mean coordination number": {"bar": "missed, with an error in a change of 13% (15% among films), against a bar of 10% and 69% for predicting no change", "least_change_taken_as_resolved": "17%"}}}, "atoms_in_the_cell": {"Nb": 6, "O": 61, "Ti": 17, "Zn": 12}, "density_g_per_cm3": 4.484, "youngs_modulus_gpa": 89.918, "mean_coordination": 5.057, "mean_bond_length_angstrom": 1.949, "formation_energy_ev_per_atom": -2.779, "static_dielectric_constant": 25.152, "refractive_index": 2.23, "tauc_gap_ev": 4.019, "bulk_modulus_gpa": 80.642, "shear_modulus_gpa": 34.211, "electronic_dielectric_constant": 4.718, "hse06_gap_between_levels_at_gamma_ev": 3.699, "failures": [], "structure_from_the_learned_potential": {"cubic_cell_side_angstrom": 10.5, "positions_angstrom": {"Nb": [[6.717, 1.35, 4.129], [5.693, 7.624, 0.76], [1.998, 0.45, 10.481], [8.042, 9.849, 9.47], [4.748, 2.565, 6.833], [9.663, 7.23, 3.214]], "O": [[3.487, 1.27, 7.331], [7.795, 3.282, 8.553], [10.447, 5.811, 4.064], [8.388, 0.586, 4.968], [5.924, 9.238, 1.639], [6.305, 2.022, 6.044], [6.775, 3.279, 3.828], [7.989, 1.587, 2.574], [9.161, 5.609, 9.324], [4.306, 3.624, 2.535], [9.717, 6.909, 1.34], [3.144, 6.356, 8.219], [9.626, 2.748, 6.393], [0.046, 3.181, 9.057], [0.891, 5.314, 6.714], [7.332, 1.065, 10.0], [1.632, 10.078, 8.906], [5.11, 6.538, 2.191], [4.07, 4.87, 10.371], [6.039, 10.047, 4.953], [1.431, 2.219, 4.686], [5.642, 5.661, 4.791], [7.464, 3.825, 0.79], [2.239, 6.412, 1.892], [3.446, 9.027, 2.693], [9.87, 4.151, 1.415], [7.15, 6.481, 0.468], [6.603, 8.635, 9.614], [5.092, 2.248, 0.47], [1.17, 9.596, 1.197], [1.424, 8.333, 7.129], [3.3, 7.333, 5.092], [9.522, 8.622, 8.87], [2.444, 2.334, 10.195], [2.721, 0.943, 2.252], [9.426, 0.545, 8.415], [2.518, 4.721, 4.245], [9.504, 8.966, 6.174], [0.624, 0.589, 6.361], [3.756, 10.351, 0.136], [8.248, 5.375, 6.124], [4.008, 4.357, 6.792], [7.998, 5.436, 3.089], [1.909, 3.432, 1.908], [6.711, 7.738, 6.11], [5.298, 3.249, 8.594], [8.871, 9.609, 0.672], [4.201, 8.801, 7.474], [9.638, 3.154, 3.951], [8.162, 7.925, 4.036], [5.318, 1.021, 2.976], [0.106, 0.451, 3.394], [1.422, 4.946, 10.201], [1.543, 7.598, 9.85], [7.296, 9.879, 7.505], [6.025, 6.004, 8.301], [0.632, 8.37, 3.58], [4.111, 7.582, 10.249], [3.831, 2.263, 5.054], [0.248, 1.449, 0.617], [2.625, 10.051, 4.869]], "Ti": [[2.75, 8.225, 8.396], [8.631, 5.464, 0.508], [3.705, 3.316, 0.81], [10.086, 1.539, 4.875], [2.357, 1.051, 5.829], [0.679, 3.218, 0.362], [7.224, 6.306, 4.938], [4.517, 5.107, 8.476], [2.851, 3.12, 3.665], [2.571, 6.313, 0.137], [1.714, 10.054, 2.919], [9.291, 2.345, 8.087], [7.641, 9.381, 5.847], [8.323, 3.532, 2.75], [10.458, 9.558, 7.526], [6.628, 2.705, 10.043], [4.428, 10.336, 1.898]], "Zn": [[10.437, 8.351, 0.151], [3.545, 7.054, 3.221], [1.108, 5.048, 2.712], [4.489, 8.93, 5.459], [1.585, 8.24, 5.249], [0.496, 5.196, 8.504], [2.651, 5.64, 6.019], [5.932, 7.998, 7.897], [9.416, 0.559, 1.797], [7.779, 5.185, 7.956], [5.692, 4.84, 3.064], [9.996, 4.587, 5.629]]}}, "structure_relaxed_by_dft": {"cubic_cell_side_angstrom": 10.506, "positions_angstrom": {"Nb": [[6.719, 1.362, 4.145], [5.732, 7.641, 0.796], [1.999, 0.431, 10.48], [8.078, 9.876, 9.472], [4.74, 2.583, 6.822], [9.615, 7.176, 3.259]], "O": [[3.498, 1.268, 7.328], [7.761, 3.447, 8.57], [0.035, 5.826, 4.102], [8.382, 0.566, 4.946], [5.92, 9.259, 1.697], [6.321, 2.087, 6.007], [6.782, 3.327, 3.76], [8.02, 1.638, 2.562], [9.228, 5.659, 9.337], [4.279, 3.596, 2.486], [9.738, 6.93, 1.368], [3.148, 6.361, 8.269], [9.565, 2.707, 6.46], [10.463, 3.148, 9.087], [0.916, 5.202, 6.715], [7.484, 1.195, 9.88], [1.645, 10.057, 8.892], [5.195, 6.557, 2.26], [4.106, 4.863, 10.348], [6.04, 10.102, 4.931], [1.413, 2.225, 4.725], [5.652, 5.547, 4.85], [7.472, 3.884, 0.808], [2.302, 6.346, 1.861], [3.424, 9.019, 2.71], [9.882, 4.161, 1.427], [7.189, 6.509, 0.44], [6.588, 8.716, 9.672], [5.119, 2.262, 0.411], [1.176, 9.585, 1.189], [1.392, 8.299, 7.101], [3.301, 7.292, 5.083], [9.53, 8.623, 8.893], [2.436, 2.311, 10.187], [2.706, 0.936, 2.31], [9.442, 0.507, 8.368], [2.548, 4.665, 4.211], [9.486, 8.929, 6.172], [0.609, 0.558, 6.345], [3.755, 10.358, 0.181], [8.294, 5.499, 6.139], [3.977, 4.355, 6.798], [8.095, 5.537, 3.171], [1.874, 3.384, 1.9], [6.508, 7.795, 6.006], [5.303, 3.268, 8.567], [8.855, 9.649, 0.677], [4.169, 8.806, 7.5], [9.622, 3.182, 4.016], [8.154, 7.981, 4.101], [5.332, 1.08, 2.958], [0.106, 0.457, 3.419], [1.456, 4.889, 10.194], [1.546, 7.587, 9.85], [7.314, 9.787, 7.488], [6.025, 6.08, 8.288], [0.595, 8.364, 3.571], [4.137, 7.561, 10.345], [3.832, 2.251, 5.042], [0.252, 1.419, 0.599], [2.613, 10.036, 4.895]], "Ti": [[2.697, 8.236, 8.372], [8.675, 5.501, 0.504], [3.71, 3.302, 0.757], [10.106, 1.547, 4.92], [2.358, 1.031, 5.844], [0.665, 3.202, 0.37], [7.183, 6.32, 4.946], [4.538, 5.133, 8.458], [2.848, 3.053, 3.633], [2.595, 6.298, 0.095], [1.689, 10.022, 2.931], [9.17, 2.331, 8.151], [7.654, 9.359, 5.779], [8.331, 3.54, 2.761], [10.452, 9.545, 7.505], [6.662, 2.785, 10.033], [4.422, 10.346, 1.943]], "Zn": [[10.443, 8.338, 0.163], [3.548, 7.048, 3.197], [1.127, 5.031, 2.713], [4.561, 8.834, 5.49], [1.594, 8.211, 5.214], [0.513, 5.116, 8.503], [2.637, 5.593, 5.971], [5.942, 8.092, 7.924], [9.437, 0.565, 1.828], [7.813, 5.331, 7.973], [5.617, 4.814, 3.087], [9.984, 4.563, 5.621]]}}, "run_times": ["melt and quench on the learned potential PET-MAD-S 1.6, 6 runs (96 to 100 atoms): 3,799 to 6,730 s each on 4 vCPUs (AMD EPYC, Intel Xeon).", "r²SCAN+rVV10 relaxation in VASP, 6 runs (96 to 100 atoms): 653 to 6,330 s each on 16 vCPUs (AMD EPYC, Intel Xeon).", "r²SCAN response to a field in VASP, 4 runs (96 to 100 atoms): 1,853 to 3,252 s each on 16 vCPUs (AMD EPYC, Intel Xeon).", "r²SCAN+rVV10 force constants in VASP, 4 runs (96 to 100 atoms): 1,190 to 1,675 s each on 16 vCPUs (AMD EPYC, Intel Xeon).", "r²SCAN+rVV10 elastic constants in VASP, 6 runs (96 to 100 atoms): 1,774 to 3,761 s each on 16 vCPUs (AMD EPYC, Intel Xeon).", "HSE06 levels in VASP, 4 runs (96 to 100 atoms): 187 to 382 s each on 16 vCPUs (AMD EPYC, Intel Xeon).", "r²SCAN optical spectrum in VASP, 4 runs (96 to 100 atoms): 578 to 709 s each on 16 vCPUs (Intel Xeon)."]}